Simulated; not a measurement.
{"title": "The resistivity that dilute Si adds to Rh", "method": "Plane-wave PAW DFT in our DFT code, at 570 eV with a Fermi–Dirac smearing of 0.1 eV. In a small cell of 64 sites, r²SCAN relaxed each defect from one or more shaken starts with no symmetry, and the lowest end was searched for lower electronic and magnetic states in each functional but LAK, which is run without spin, and only where r²SCAN finds no moment. A moment that gains under 0.01 eV is dropped. That form, and up to two within 0.2 eV of it, were then relaxed with their symmetry held in a large cell of 216 sites at the crystal's own lattice, which chose between them. The resistivity is that of a lone defect in the infinite metal, to all orders in the large cell's self-consistent potential (on 4×4×4 k-points), and is averaged over its equivalent sites and orientations. One at.% is one defect for each 100 of the crystal's atoms. PBEsol, RPBE and LAK take the same structure, scaled to their own volume of the crystal. It's the cold, dilute limit, with no phonons, clusters or Kondo effect, and with no spin–orbit coupling unless that is named.", "our tests": "In our r²SCAN tests on about ten symmetric defects in six good metals, a denser mesh or a smearing of 0.04 eV changed the resistivity by at most 2%, and a cell of half the size by at most 4% (or 5% for one very weak scatterer). On 28 impurities' places, about twice as many fresh starts of the same kinds found nothing lower by more than about 0.01 eV, but other kinds of start often did. The functionals' spread is no bound on the error. Where H, B, C, N, O, F, P, S, Cl or Ar stands for a host atom, it was also searched from farther off that site. That found a lower form or pair at about one site in five, as their records say. Other guests had that search only in a few roomy hosts. About 600 of the searched sites also had a wider search in VASP, which led to a still lower form or pair at about 4% of them, so some of the rest probably have one too.", "lab check": "This method passed its lab check on elemental metals. The main method differed from the measured residual resistivities of 67 solutes and vacancies, in 12 elemental metals, by 30% on average, where our limit for passing is 35%. The 6 vacancies were off by a factor of 1.6 on average (5 too high), and the 12 solutes in cobalt by a factor of 1.6 on average (11 too low). The worst was a magnetic solute, too low by a factor of 4.9 in r²SCAN, but within a quarter in three other functionals. The main method differed from 6 less certain values, among them Ru's only two, by a factor of 2.3 on average. We found no measurement for Rh, Ir or a compound.", "host": {"formula": "Rh", "structure": "fcc", "space group": "Fm-3m (225)", "a, b and c in r²SCAN, Å": [3.802, 3.802, 3.802]}, "defects": [{"defect": "Si on the Rh site", "the added resistivity in the dilute limit, in µΩ·cm per at.%, as a mean over directions": {"r²SCAN": 3.34, "PBEsol": 3.38, "RPBE": 3.4, "LAK": 3.34}, "the methods' range, as % of their mean": 2, "that resistivity from the small cell, in r²SCAN": {"relaxed": 3.3, "with the host's atoms left on their sites": 3.28}, "the relaxed defect, in r²SCAN": {"nearest atoms' distances from it, Å (and those of their sites in the perfect crystal)": ["12 Rh at 2.66 (2.69)"], "largest move of a host atom, Å": 0.03, "swelling of the crystal at a fixed number of sites, Å³, from the stress": -1.9, "Bader charge, e": 0.66}, "search": {"starts": 1}}], "series": ["The resistivity of Si in place of an atom in conductors for wiring", "The resistivity of foreign atoms on the Rh site of Rh"], "structures, in r²SCAN": {"crystal": {"primitive vectors, Å": [[0.0, 1.9011, 1.9011], [1.9011, 0.0, 1.9011], [1.9011, 1.9011, 0.0]], "atoms, Å": ["Rh 0 0 0"], "supercell, in primitive vectors": [[6, 0, 0], [0, 6, 0], [0, 0, 6]]}, "Si on the Rh site": {"place in the crystal, Å": [0.0, 0.0, 0.0], "nearest atoms, from there": ["Si 0 0 0", "Rh 1.881 1.881 0", "Rh -1.881 -1.881 0", "Rh 1.881 0 1.881", "Rh 0 -1.881 1.881", "Rh -1.881 0 -1.881", "Rh 0 1.881 -1.881", "Rh 0 1.881 1.881", "Rh -1.881 0 1.881", "Rh -1.881 1.881 0", "Rh 0 -1.881 -1.881", "Rh 1.881 0 -1.881", "Rh 1.881 -1.881 0", "Rh 0 0 3.802", "Rh 0 3.802 0", "Rh -3.802 0 0", "Rh 3.802 0 0", "Rh 0 -3.802 0", "Rh 0 0 -3.802"]}}, "run_times": ["r²SCAN relaxation of the perfect crystal in our DFT code (1 atoms): 4 s on 8 vCPUs (AMD EPYC).", "r²SCAN relaxations from several starts, without symmetry, in our DFT code (64 atoms): 2,119 s on 16 vCPUs (AMD EPYC).", "r²SCAN search for lower electronic states in our DFT code (64 atoms): 1,011 s on 16 vCPUs (AMD EPYC).", "PBEsol stresses of the perfect crystal, for its volume, in our DFT code (1 atoms): 6 s on 8 vCPUs (AMD EPYC).", "PBEsol search for lower electronic states in our DFT code (64 atoms): 120 s on 16 vCPUs (AMD EPYC).", "RPBE stresses of the perfect crystal, for its volume, in our DFT code (1 atoms): 6 s on 8 vCPUs (AMD EPYC).", "RPBE search for lower electronic states in our DFT code (64 atoms): 155 s on 16 vCPUs (AMD EPYC).", "r²SCAN relaxation in our DFT code (216 atoms): 135 s on 16 vCPUs (AMD EPYC).", "r²SCAN residual resistivity in our DFT code, 3 runs (64 to 216 atoms): 50 to 419 s each on 16 vCPUs (AMD EPYC).", "PBEsol residual resistivity in our DFT code (216 atoms): 387 s on 16 vCPUs (AMD EPYC).", "RPBE residual resistivity in our DFT code (216 atoms): 737 s on 16 vCPUs (Intel Xeon).", "LAK stresses of the perfect crystal, for its volume, in our DFT code (1 atoms): 7 s on 8 vCPUs (AMD EPYC).", "LAK residual resistivity in our DFT code (216 atoms): 514 s on 16 vCPUs (AMD EPYC).", "r²SCAN single point on the perfect supercell in our DFT code, 2 runs (64 to 216 atoms): 8 to 53 s each on 16 vCPUs (AMD EPYC).", "PBEsol single point on the perfect supercell in our DFT code (216 atoms): 42 s on 16 vCPUs (AMD EPYC).", "RPBE single point on the perfect supercell in our DFT code (216 atoms): 40 s on 16 vCPUs (AMD EPYC).", "r²SCAN stresses of the perfect crystal, for its volume, in our DFT code (1 atoms): 9 s on 8 vCPUs (AMD EPYC)."]}